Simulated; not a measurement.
{"formula": "Na3PaNp2S6", "space_group": "C2/m", "property": "Bader charges", "method": {"name": "r²SCAN, with Bader's analysis of the density", "program": "our DFT code", "known_error": "In our tests on over 100 crystals, our DFT code's and VASP's mean charges of an element differed by 0.01 e in the median, and by about 0.3 e at most, in perchlorates, where our DFT code's match a calculation with all the electrons."}, "notes": ["A Bader charge is not an oxidation state: in a salt it's usually smaller, and in an alloy it also counts how the atoms share the space.", "Our own script averages the atoms' charges, and gives any maximum of the density on a bond between two like atoms of a non-metal or metalloid to those atoms.", "Electrons between the atoms, as in an electride, count as an atom's unless the density has a maximum there.", "The values leave out spin–orbit coupling.", "The remaining notes are on the crystal's structure and ground state.", "Few compounds of Pa have been made, so a missing competing phase is likelier than usual.", "A partly filled 5f shell has several states in r²SCAN, and a calculation can end in one that is up to 0.1 eV per atom above the lowest, with another gap and another ranking of the magnetic orders.", "The ground state's moments on protactinium and neptunium are the spins alone, without the orbital moments that spin–orbit coupling brings. The real moments on protactinium and neptunium, and their order, may be quite different, or they may vanish.", "r²SCAN puts the filled 5f levels of protactinium and neptunium too high and the empty ones too low, which can close a gap, and then makes its magnetic order unreliable.", "r²SCAN can give a metal moments that are too large, or that the real one lacks, and can choose the wrong order."], "structure": {"cell": {"a": 7.017, "b": 12.136, "c": 7.071, "beta": 109.12}, "sites": [["Na", "2a", 0, 0, 0], ["Na", "4g", 0, 0.3328, 0], ["Pa", "2d", 0, 0.5, 0.5], ["Np", "4h", 0, 0.1682, 0.5], ["S", "4i", 0.2512, 0, 0.7336], ["S", "8j", 0.2436, 0.3369, 0.7363]], "relaxed_in": "r²SCAN", "starting_structure": "a calculated one from the Alexandria database"}, "values": {"mean_charges_e": {"Na": 0.87, "Pa": 2.1, "Np": 1.79, "S": -1.38}, "mean_basin_volumes_Å3": {"Na": 9.4, "Pa": 20.9, "Np": 21.4, "S": 32.1}}, "ground_state": {"method": "r²SCAN", "program": "our DFT code", "energy_above_hull_meV_per_atom": 22, "magnetic_order": "ferromagnetic"}, "run_times": {"this_property": ["Our DFT code, r²SCAN single point with Bader charges (12 atoms, 288 k-points, spin-polarised): 2.3 min on 16 vCPUs (Intel Xeon)."]}}